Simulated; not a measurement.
{"formula": "Ni(BF4)2", "space_group": "C2/c", "property": "Bader charges", "method": {"name": "r²SCAN+U+rVV10 (U = 2.4 eV on Ni), with Bader's analysis of the density", "program": "our DFT code", "known_error": "In our tests on over 100 crystals, our DFT code's and VASP's mean charges of an element differed by 0.01 e in the median, and by about 0.3 e at most, in perchlorates, where our DFT code's match a calculation with all the electrons."}, "notes": ["A Bader charge is not an oxidation state: in a salt it's usually smaller, and in an alloy it also counts how the atoms share the space.", "Our own script averages the atoms' charges, and gives any maximum of the density on a bond between two like atoms of a non-metal or metalloid to those atoms.", "The remaining notes are on the crystal's structure and ground state.", "In our tests on five chlorides and bromides, the gap in r²SCAN with a U was up to 1.5 eV too narrow. We have tested no fluoride, whose gap may be several eV too narrow.", "r²SCAN+U+rVV10 can choose the wrong magnetic order, or give one to a crystal that really has none."], "caution": "The crystal's structure or ground state is in some doubt; see the notes after the results.", "structure": {"cell": {"a": 11.914, "b": 6.277, "c": 8.919, "beta": 130.27}, "sites": [["Ni", "4e", 0, 0.0021, 0.25], ["B", "8f", 0.0944, 0.2526, 0.543], ["F", "8f", 0.051, 0.2352, 0.1449], ["F", "8f", 0.0852, 0.2235, 0.6928], ["F", "8f", 0.1658, 0.0712, 0.5392], ["F", "8f", 0.1591, 0.4375, 0.5639]], "relaxed_in": "r²SCAN+U+rVV10 (U = 2.4 eV on Ni)", "starting_structure": "a calculated one from the Alexandria database"}, "values": {"mean_charges_e": {"Ni": 1.53, "B": 2.52, "F": -0.82}, "mean_basin_volumes_Å3": {"Ni": 9.3, "B": 1.0, "F": 14.1}}, "ground_state": {"method": "r²SCAN+U+rVV10", "program": "our DFT code", "energy_above_hull_meV_per_atom": 18, "magnetic_order": "ferromagnetic", "kind_of_order_is_decided_in_this_method": false}, "notes_on_the_results": {"notes": ["The basins leave out 2% of the cell, where the density is under 0.001 electrons per bohr³.", "The remaining notes are on the crystal's structure and ground state.", "The magnetic order is undecided, since the lowest states are too close to rank with confidence.", "The gap depends on the order: in r²SCAN+U+rVV10 and on the same k-points, another state, with opposed spins and no net moment, has a gap that is 0.08 eV wider."]}, "run_times": {"this_property": ["Our DFT code, r²SCAN+U+rVV10 single point with Bader charges (22 atoms, 160 k-points, spin-polarised): 60 s on 16 vCPUs (AMD EPYC)."]}}